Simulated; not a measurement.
{"formula": "Ti2SiAs3", "space_group": "P-4m2", "property": "electric field gradients and quadrupole couplings", "method": {"name": "r²SCAN", "program": "dft", "known_error": "In our tests on 74 crystals, 83 quadrupole couplings of various elements lay typically 10% from the measured ones, and within 25% four times in five, though small ones can be far off."}, "notes": ["The gradients are for atoms at rest. Vzz is the tensor's principal value of largest size. A coupling is the size of eQVzz/h, for the isotope's tabulated quadrupole moment Q (Stone, IAEA, INDC(NDS)-0833, 2021). A site's number counts its element's sites in the structure's order."], "caution": "Some of these results are doubtful; see the notes after them.", "values": {"sites": {"Ti": {"Vzz_1e21_V_per_m2": 1.42, "asymmetry": 0.13, "isotope": "49Ti", "quadrupole_coupling_size_MHz": 8.49, "highest_NQR_line_MHz": 1.82}, "Si": {"Vzz_1e21_V_per_m2": -6.59, "asymmetry": 0.0}, "As1": {"Vzz_1e21_V_per_m2": -14.3, "asymmetry": 0.0, "Vzz_axis": "along c", "isotope": "75As", "quadrupole_coupling_size_MHz": 107, "highest_NQR_line_MHz": 53.7}, "As2": {"Vzz_1e21_V_per_m2": 2.52, "asymmetry": 0.32, "Vzz_axis": "along c (towards a neighbouring Ti)", "isotope": "75As", "quadrupole_coupling_size_MHz": 19.0, "highest_NQR_line_MHz": 9.64}}}, "structure": {"cell": {"a": 3.519, "c": 7.82}, "sites": [["Ti", "2g", 0, 0.5, 0.2609], ["Si", "1a", 0, 0, 0], ["As", "1b", 0.5, 0.5, 0], ["As", "2g", 0, 0.5, 0.6124]], "relaxed_in": "r²SCAN", "starting_structure": "a calculated one, made by putting other elements into a structure from the Materials Project or the Crystallography Open Database and relaxing it with the learned potential PET-OMat"}, "ground_state": {"method": "r²SCAN", "program": "dft", "energy_above_hull_meV_per_atom": 77, "magnetic_order": "none"}, "notes_on_the_results": {"notes": ["By Löwdin's projections, As1's p orbital along the axis of Vzz holds 1.38 electrons, and the two across it 1.11 each on average; As2's p orbital along the axis of Vzz holds 1.20 electrons, and the two across it 1.22 each on average. These counts move charge from anions to cations, so they compare only between sites with like neighbours, and to about 0.03 electron. In our tests such counts followed large changes of a gradient, but not always those of about 10%.", "At Ti and Si, a coarser mesh of k-points may change the gradient by up to a quarter, or by 0.04 × 10²¹ V/m² where it is small."]}, "run_times": {"this_property": ["r²SCAN single point with electric field gradients (6 atoms, 4,046 k-points): 15 s on 16 vCPUs (AMD EPYC).", "r²SCAN single point with electric field gradients (6 atoms, 1,960 k-points): 39 s on 4 vCPUs (Intel Xeon).", "r²SCAN single point (6 atoms, 968 k-points): 29 s on 4 vCPUs (Intel Xeon).", "Together these used 8.5 vCPU-minutes."]}}